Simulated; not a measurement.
{"material": "amorphous SiO₂/largely crystalline HfO₂ with an oxide layer of 50% V and 50% Zr", "family": "dipole layers between amorphous silica and largely crystalline hafnia", "design": {"dopant": "V", "codopant": "Zr", "share": 50}, "added_cations_1e14_per_cm2": {"V": 3.63, "Zr": 3.63}, "method": "Learned potentials made this structure. NEP89 quenched the two films, and PET-MAD relaxed them, and then, with every mass set to 25 u, melted the middle of the stack at 5000 K, held it at 3200 K for 4.5 ps, cooled it to 1400 K in 9 ps and then to 100 K, and relaxed it. r²SCAN at 500 eV (PAW, Γ point, dipole correction) then relaxed it for up to 12 steps, towards 0.12 eV/Å. Atoms tagged 0 stayed where the potentials put them, and those tagged 2 moved as one body. The undoped stacks' and crystalline oxides' values were calculated beforehand in the DFT code, with the same PAW files. A threshold shift is the vacuum step of a blank, which is the same stack with a layer of HfO₂, less this stack's.", "check_against_measurements": "This method missed its check: for six elements, differences between mean shifts were 0.32 V off, where 0.25 was allowed and predicting no change gives 0.44. That supports a large change's direction, and not its size. The other quantities are unchecked. No measured shift was compared for V. No measured shift was compared for Zr.", "limits": "There is no silicon channel, gate metal or fixed charge, and the layer was put at the interface by hand. The potentials have no explicit long-range electrostatics. PET-MAD's energies favour large dipoles more than r²SCAN's do, so it probably exaggerates differences between layers. The slab's free faces can set its gap. The melt's height is fixed by an assumed volume for each oxide, which the added thickness mostly repeats.", "note": "This is one small glass. Its step scatters from glass to glass by 0.6 to 1.2 V, depending on the layer, so only the mean of many is a prediction. A state's shares are as the DFT code divides it among the atoms, and another division would give other shares.", "zero_of_the_shifts": "The blank only adds HfO₂ to HfO₂, which should shift nothing, yet its vacuum step lies 0.26 ± 0.05 V from that of the stack with no layer, for an unknown cause. So the zero of these shifts is unsure by about that much, and those from the blank were mostly more negative than the measured ones. This layer's mean shift is negative from the blank and positive from the stack with no layer, so the calculation doesn't show which way it moves a threshold.", "threshold_shift_of_all_cells_V": {"mean": -0.211, "standard_error": 0.069, "cells": 127, "mean_from_the_stack_with_no_layer": 0.052}, "r2SCAN": {"vacuum_step_hafnia_less_silica_eV": -1.014, "slab_gap_eV": 2.293, "highest_filled_state_shares": {"O": 0.96, "Si": 0.0, "Hf": 0.04, "V": 0.0, "Zr": 0.0}, "lowest_empty_state_shares": {"O": 0.24, "Si": 0.0, "Hf": 0.03, "V": 0.73, "Zr": 0.0}, "threshold_shift_V": -0.447, "largest_force_left_eV_per_angstrom": 0.202, "dopants": {"V": {"effective_coordination_number": 3.88, "oxygen_bond_angstrom": 1.741, "share_of_its_oxygens_on_Si": 0.17, "share_of_its_oxygens_on_Hf": 0.61}, "Zr": {"effective_coordination_number": 5.24, "oxygen_bond_angstrom": 2.073, "share_of_its_oxygens_on_Si": 0.17, "share_of_its_oxygens_on_Hf": 0.61}}, "Si_O_Si_bridges": 45, "oxygens_on_one_Si": 6, "O_O_bonds": 0}, "structure_from_the_learned_potentials": {"cell_angstrom": [10.5, 10.5, 30.0], "elements": "O Si O O O O O O O O O O O Si Si Si O O Si Si O O O O Si Si O Si Si O Si O Si O O O O Si O Si Si O O O Si O O O O O Si O O O O O O O Si O Si O Si O O Si Si Si Si O O O Hf O O Hf Hf O O O O O O O O O O O O Hf O O O Hf O Hf O O O O O O Hf O Hf O O Hf Hf Hf O O Hf O O O Hf Hf O O O O Hf O Hf Hf O Hf O Hf O Hf O O Hf Hf O O O Hf O O O Hf O V Zr O O Zr O V O O O O O O O O O V V O O O Zr O Zr O", "tags": "01100111000100001100110111110001100100111000001010010110000111100011001111121122222111212221111211212221112211212222112211212122112221122211121211111111111111111111111111", "positions_angstrom": [[9.02, 7.674, 6.281], [8.381, 3.178, 12.571], [3.257, 7.232, 10.839], [6.569, 7.898, 8.891], [5.704, 0.952, 7.932], [2.847, 9.13, 12.991], [8.656, 8.222, 10.848], [2.658, 1.798, 9.857], [7.184, 9.766, 6.343], [5.627, 4.313, 5.715], [6.888, 3.154, 7.6], [9.751, 4.215, 12.593], [9.786, 10.264, 6.24], [10.114, 6.482, 6.619], [3.222, 9.884, 6.561], [6.782, 3.162, 5.971], [7.794, 7.997, 14.86], [5.106, 9.281, 14.713], [4.653, 4.762, 6.98], [9.652, 3.538, 6.255], [5.634, 6.088, 10.598], [0.617, 7.804, 10.546], [3.261, 10.345, 8.113], [5.869, 2.767, 9.961], [4.518, 6.629, 11.621], [1.852, 6.882, 10.13], [2.153, 9.856, 10.41], [10.076, 8.285, 11.686], [9.175, 4.836, 8.877], [6.327, 1.685, 5.481], [5.993, 0.391, 6.409], [7.247, 10.252, 10.269], [1.919, 10.019, 12.021], [0.166, 2.249, 6.114], [3.303, 5.57, 6.556], [10.023, 7.368, 13.018], [5.41, 5.811, 7.946], [2.508, 6.942, 6.973], [1.904, 6.277, 18.918], [5.705, 2.715, 11.568], [7.778, 8.858, 9.614], [2.224, 7.022, 8.566], [3.272, 8.268, 6.481], [9.987, 6.098, 8.211], [8.67, 9.215, 6.771], [1.891, 0.118, 5.94], [8.245, 10.261, 12.784], [4.352, 3.371, 7.817], [6.097, 1.216, 12.069], [10.084, 5.055, 5.809], [0.534, 0.724, 6.643], [9.789, 4.18, 10.182], [1.067, 7.062, 6.262], [1.415, 3.188, 11.734], [3.959, 5.448, 12.619], [8.748, 9.251, 8.393], [8.274, 3.358, 5.4], [9.363, 3.619, 7.839], [5.638, 2.512, 8.406], [4.118, 2.934, 11.84], [7.543, 0.602, 11.616], [5.066, 7.789, 12.611], [0.378, 4.333, 11.332], [4.597, 10.316, 5.841], [0.81, 0.624, 8.273], [6.348, 6.304, 9.146], [2.696, 2.257, 11.422], [4.1, 8.455, 13.761], [2.168, 0.381, 9.163], [7.698, 5.417, 9.141], [8.534, 1.943, 11.486], [1.388, 5.473, 10.81], [8.996, 4.852, 20.465], [4.915, 5.995, 18.641], [7.107, 3.582, 16.611], [1.917, 0.767, 24.168], [7.074, 7.484, 18.78], [9.346, 5.944, 18.665], [3.666, 7.166, 24.599], [3.666, 9.973, 24.54], [7.165, 9.975, 24.548], [7.168, 1.916, 24.598], [3.667, 4.723, 24.545], [7.141, 8.949, 20.913], [7.246, 3.565, 20.987], [2.074, 1.061, 18.75], [8.907, 4.77, 22.592], [1.748, 3.47, 18.996], [8.916, 7.491, 22.784], [8.916, 0.769, 24.17], [5.415, 10.018, 22.586], [5.654, 1.156, 19.043], [0.056, 0.417, 17.332], [5.434, 4.962, 20.477], [1.882, 8.798, 18.968], [1.917, 6.018, 24.172], [10.311, 9.449, 14.976], [8.828, 3.43, 18.958], [8.906, 10.019, 22.586], [8.83, 8.568, 18.994], [7.165, 4.726, 24.553], [5.416, 4.77, 22.591], [5.418, 0.768, 24.172], [3.7, 3.597, 20.788], [5.368, 10.117, 20.483], [7.152, 6.111, 20.306], [3.666, 1.914, 24.598], [0.168, 3.354, 23.072], [1.895, 10.27, 20.38], [1.824, 4.895, 20.459], [1.914, 4.765, 22.59], [0.308, 9.714, 12.196], [3.669, 8.604, 23.069], [1.918, 2.239, 22.78], [5.417, 7.491, 22.786], [1.914, 10.014, 22.585], [0.186, 7.478, 19.205], [0.235, 2.092, 18.641], [0.164, 9.973, 24.538], [0.168, 7.166, 24.598], [3.656, 6.12, 20.853], [0.112, 8.871, 20.874], [0.167, 8.603, 23.068], [3.686, 0.812, 20.616], [7.167, 3.359, 23.075], [8.867, 10.084, 20.424], [7.168, 7.167, 24.6], [3.668, 3.355, 23.072], [0.123, 3.64, 20.959], [9.276, 0.557, 14.289], [0.168, 1.914, 24.597], [8.915, 6.02, 24.175], [5.419, 2.241, 22.786], [5.869, 3.576, 19.063], [3.595, 2.351, 19.103], [5.418, 6.019, 24.176], [8.917, 2.243, 22.784], [0.166, 4.724, 24.543], [0.148, 6.166, 20.77], [3.546, 7.448, 19.391], [7.142, 0.997, 20.994], [1.917, 7.488, 22.782], [5.314, 8.562, 19.114], [7.166, 8.608, 23.072], [0.07, 0.85, 20.289], [7.128, 2.044, 19.614], [8.662, 4.632, 17.182], [4.567, 4.946, 15.267], [0.146, 7.824, 16.883], [9.666, 7.376, 15.006], [3.605, 8.842, 20.946], [6.759, 9.24, 15.493], [7.15, 6.1, 17.304], [0.441, 1.665, 14.402], [6.664, 8.843, 17.056], [2.405, 1.004, 12.384], [10.318, 3.227, 16.752], [7.664, 0.188, 15.467], [3.327, 7.225, 14.573], [6.841, 3.714, 12.265], [4.014, 3.127, 17.332], [0.738, 9.544, 16.565], [3.38, 5.503, 14.274], [8.603, 2.614, 14.075], [8.365, 1.034, 18.902], [9.558, 5.393, 15.386], [5.45, 4.466, 17.184], [1.88, 4.682, 14.492], [0.148, 3.525, 14.827], [2.279, 9.671, 16.218]]}, "structure_after_r2SCAN": {"cell_angstrom": [10.5, 10.5, 30.0], "elements": "O Si O O O O O O O O O O O Si Si Si O O Si Si O O O O Si Si O Si Si O Si O Si O O O O Si O Si Si O O O Si O O O O O Si O O O O O O O Si O Si O Si O O Si Si Si Si O O O Hf O O Hf Hf O O O O O O O O O O O O Hf O O O Hf O Hf O O O O O O Hf O Hf O O Hf Hf Hf O O Hf O O O Hf Hf O O O O Hf O Hf Hf O Hf O Hf O Hf O O Hf Hf O O O Hf O O O Hf O V Zr O O Zr O V O O O O O O O O O V V O O O Zr O Zr O", "tags": "01100111000100001100110111110001100100111000001010010110000111100011001111121122222111212221111211212221112211212222112211212122112221122211121211111111111111111111111111", "positions_angstrom": [[9.02, 7.674, 6.281], [8.277, 3.089, 12.575], [3.206, 7.249, 10.774], [6.569, 7.898, 8.891], [5.704, 0.952, 7.932], [2.618, 8.968, 12.907], [8.578, 8.102, 10.804], [2.665, 1.766, 9.879], [7.184, 9.766, 6.343], [5.627, 4.313, 5.715], [6.888, 3.154, 7.6], [9.67, 4.09, 12.59], [9.786, 10.264, 6.24], [10.114, 6.482, 6.619], [3.222, 9.884, 6.561], [6.782, 3.162, 5.971], [7.356, 7.871, 14.674], [4.741, 9.289, 14.634], [4.653, 4.762, 6.98], [9.652, 3.538, 6.255], [5.6, 6.078, 10.578], [0.534, 7.733, 10.456], [3.261, 10.345, 8.113], [5.794, 2.724, 9.972], [4.433, 6.592, 11.554], [1.8, 6.837, 10.11], [2.057, 9.824, 10.366], [9.995, 8.165, 11.618], [9.175, 4.836, 8.877], [6.327, 1.685, 5.481], [5.993, 0.391, 6.409], [7.277, 10.199, 10.362], [1.754, 9.943, 11.966], [0.166, 2.249, 6.114], [3.303, 5.57, 6.556], [9.89, 7.17, 12.882], [5.41, 5.811, 7.946], [2.508, 6.942, 6.973], [1.057, 5.853, 18.58], [5.641, 2.623, 11.58], [7.764, 8.848, 9.61], [2.224, 7.022, 8.566], [3.272, 8.268, 6.481], [9.987, 6.098, 8.211], [8.67, 9.215, 6.771], [1.891, 0.118, 5.94], [8.173, 10.274, 13.0], [4.352, 3.371, 7.817], [6.05, 1.141, 12.088], [10.084, 5.055, 5.809], [0.534, 0.724, 6.643], [9.76, 4.186, 10.192], [1.067, 7.062, 6.262], [1.364, 3.129, 11.714], [3.753, 5.379, 12.433], [8.748, 9.251, 8.393], [8.274, 3.358, 5.4], [9.363, 3.619, 7.839], [5.638, 2.512, 8.406], [4.06, 2.818, 11.901], [7.53, 0.522, 11.746], [4.931, 7.7, 12.617], [0.335, 4.292, 11.36], [4.597, 10.316, 5.841], [0.81, 0.624, 8.273], [6.348, 6.304, 9.146], [2.637, 2.176, 11.458], [3.867, 8.338, 13.69], [2.168, 0.381, 9.163], [7.698, 5.417, 9.141], [8.478, 1.87, 11.506], [1.356, 5.439, 10.842], [8.106, 4.357, 20.072], [4.011, 5.403, 18.302], [6.348, 3.092, 16.257], [1.05, 0.205, 23.771], [6.29, 7.025, 18.45], [8.449, 5.528, 18.314], [2.799, 6.604, 24.203], [2.799, 9.411, 24.144], [6.298, 9.413, 24.151], [6.301, 1.354, 24.202], [2.8, 4.161, 24.149], [6.281, 8.391, 20.489], [6.394, 3.004, 20.597], [1.213, 0.612, 18.404], [8.04, 4.208, 22.195], [1.028, 3.053, 18.63], [8.048, 6.929, 22.387], [8.049, 0.207, 23.774], [4.548, 9.456, 22.19], [4.798, 0.59, 18.64], [-0.725, 0.245, 16.826], [4.576, 4.426, 20.116], [0.937, 8.469, 18.454], [1.05, 5.456, 23.776], [9.97, 9.156, 14.934], [7.933, 2.984, 18.556], [8.038, 9.456, 22.189], [8.042, 8.121, 18.657], [6.297, 4.164, 24.157], [4.548, 4.208, 22.194], [4.551, 0.206, 23.775], [2.865, 3.068, 20.432], [4.506, 9.582, 20.084], [6.293, 5.566, 19.952], [2.799, 1.352, 24.201], [-0.7, 2.792, 22.675], [1.038, 9.806, 20.035], [0.999, 4.423, 20.103], [1.047, 4.203, 22.193], [0.167, 9.597, 12.108], [2.801, 8.041, 22.672], [1.05, 1.677, 22.384], [4.55, 6.929, 22.39], [1.047, 9.452, 22.188], [-0.679, 6.992, 18.852], [-0.571, 1.815, 18.416], [-0.703, 9.411, 24.141], [-0.7, 6.604, 24.201], [2.815, 5.615, 20.506], [-0.693, 8.35, 20.509], [-0.7, 8.041, 22.671], [2.846, 0.297, 20.245], [6.3, 2.797, 22.678], [8.022, 9.608, 20.065], [6.301, 6.605, 24.204], [2.8, 2.792, 22.675], [-0.724, 3.05, 20.459], [9.088, 0.454, 14.714], [-0.699, 1.352, 24.2], [8.048, 5.458, 23.778], [4.552, 1.679, 22.389], [4.975, 2.99, 18.723], [2.814, 1.85, 18.711], [4.55, 5.457, 23.779], [8.05, 1.68, 22.387], [-0.702, 4.162, 24.146], [-0.709, 5.608, 20.402], [2.738, 6.894, 19.004], [6.254, 0.449, 20.626], [1.049, 6.926, 22.386], [4.464, 8.017, 18.715], [6.299, 8.046, 22.675], [-0.789, 0.333, 19.913], [6.25, 1.513, 19.241], [7.862, 4.237, 16.755], [4.07, 4.552, 14.946], [-0.482, 7.476, 16.688], [9.214, 7.182, 14.788], [2.698, 8.314, 20.513], [6.361, 9.099, 15.404], [6.267, 5.612, 16.995], [0.215, 1.597, 14.429], [6.102, 8.507, 16.906], [2.275, 0.908, 12.377], [9.673, 3.01, 16.614], [7.215, 0.036, 15.556], [3.173, 7.064, 14.503], [6.762, 3.659, 12.239], [3.178, 2.636, 16.928], [0.309, 9.236, 16.685], [3.028, 5.394, 14.022], [8.399, 2.575, 14.107], [7.498, 0.548, 18.552], [8.992, 5.181, 15.206], [4.682, 3.927, 16.847], [1.452, 4.76, 14.223], [-0.161, 3.447, 14.775], [1.763, 9.389, 16.092]]}, "run_times": ["melt and quench of 2 cells with the learned potential PET-MAD, 64 runs (170 atoms): 2,926 to 6,431 s each on 4 vCPUs (AMD EPYC, Intel Xeon).", "r²SCAN relaxation, 128 runs (170 atoms): 110 to 1,240 s each on 16 vCPUs (AMD EPYC, Intel Xeon).", "HSE06 single point, 3 runs (170 atoms): 637 to 2,384 s each on 16 vCPUs (AMD EPYC, Intel Xeon)."]}